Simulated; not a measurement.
{"formula": "Sc4SeS2", "space_group": "R-3m", "property": "dilute substitutional solute", "of": {"solute": "O", "on_the_site_of": "S"}, "method": {"name": "r²SCAN supercell, relaxed in a fixed cell and corrected for its strain", "program": "dft", "known_error": "In pure non-magnetic metals, plain r²SCAN missed 22 measured heats of solution by 0.13 eV on average and up to 0.5, 32 changes of volume by 0.6 Å³ and up to 3.8, with transition metals' the worst, and 18 bindings with a vacancy by 0.07 eV and up to 0.2, and all three heats at saturation were 0.3 to 0.7 eV too high; no compound was checked."}, "notes": ["One atom of O took the place of one of S in a supercell of 49 atoms that repeats every 9.7 Å, and the atoms were relaxed in the fixed cell."], "values": {"replaces": "S", "heat_of_solution_from_its_element_eV": -5.4, "chemical_potential_of_the_replaced_atom_for_that_heat_from_its_element_eV": -4.25, "heat_of_solution_at_saturation_eV": 1.02, "change_of_volume_Å3_per_solute_atom": -13.6}, "structure": {"cell": {"a": 3.664, "c": 35.756}, "sites": [["Sc", "6c", 0, 0, 0.1302], ["Sc", "6c", 0, 0, 0.2841], ["Se", "3a", 0, 0, 0], ["S", "6c", 0, 0, 0.4223]], "relaxed_in": "r²SCAN", "starting_structure": "a calculated one from the Alexandria database"}, "ground_state": {"method": "r²SCAN", "program": "dft", "energy_above_hull_meV_per_atom": 33, "magnetic_order": "none"}, "notes_on_the_results": {"notes": ["Its heat of solution on S is −5.40 eV, counted from O₂ molecules, so dissolving it gives off heat. By these energies the host lies above a mixture of other phases, and so can't grow in equilibrium. The conditions that those would set stand in for its growth, with a chemical potential, counted from the element at 0 K, of −4.25 eV for S. At saturation the heat on S is 1.02 eV, with chemical potentials, counted from the elements at 0 K, of −6.43 eV for O and −4.25 eV for S, in equilibrium with elemental Sc, solid ScS (structure by analogy) and solid Sc₂O₃ from the Materials Project. That heat depends on how stable solid ScS really is, for which only a predicted structure was used. The higher the heat at saturation, the less dissolves there. The other elements' sites weren't calculated, and may be cheaper. The host lies 33 meV per atom above its competing phases of other formulas, and is taken as level with them for the chemical potentials, which is a convention: setting them by the host and some of those phases could move a heat by many times that much.", "Relaxing moves the nearest atoms: 6 Sc by 0.20 Å inwards on average. The O ends 0.13 Å off the site, and as nearest neighbours has 6 Sc at 2.30 to 2.44 Å. By the cell's stress and the host's bulk modulus, each atom of O would shrink the crystal by 13.6 Å³, or 69% of a mean atom's volume. For the fixed cell's strain, 0.04 eV has been taken off its energy there. For a large misfit, larger cells changed the heats by up to 0.2 eV in our three tests, and may change them by more. The O itself has next to no moment. The cell has a net moment of 0.87 μB. The heat is that of this magnetic state, though a real metal may screen such moments, and the functional may overstate them.", "No site between the atoms was calculated. The cell was relaxed again after the O had been pushed 0.3 Å off its place, so that no symmetry could hold it. That gained no more than 0.02 eV. A lower form may still have been missed. Zero-point motion and the entropy of vibrations are left out."]}, "run_times": {"this_property": ["Choice of a supercell: 3 s on 16 vCPUs (Intel Xeon).", "r²SCAN single point (7 atoms, 1,176 k-points): 35 s on 16 vCPUs (AMD EPYC).", "r²SCAN single point, 4 runs: from 33 s (7 atoms, 1,176 k-points) to 16 min (49 atoms, 168 k-points, spin-polarised) on 16 vCPUs (AMD EPYC), summing to 20 min.", "r²SCAN relaxation in a fixed cell, 4 runs (49 atoms, 18 k-points): from 38 s (4 steps) to 2.1 min (spin-polarised, 2 steps) on 16 vCPUs (AMD EPYC), summing to 5.7 min.", "Together these used 7.0 vCPU-hours.", "Its runs, timed or not, include those on the perfect crystal, but not any shared ones behind its elements' energies and its competing phases."]}}